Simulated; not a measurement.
{"material": "amorphous SiO₂/largely crystalline HfO₂ with an oxide layer of 50% Gd and 50% Sc, at 3.6×10¹⁴ cations/cm²", "family": "thinner and thicker dipole layers between amorphous silica and largely crystalline hafnia", "design": {"dopant": "Gd", "codopant": "Sc", "share": 50, "cations": 4}, "added_cations_1e14_per_cm2": {"Gd": 1.81, "Sc": 1.81}, "method": "Learned potentials made this structure. NEP89 quenched the two films, and PET-MAD relaxed them, and then, with every mass set to 25 u, melted the middle of the stack at 5000 K, held it at 3200 K for 4.5 ps, cooled it to 1400 K in 9 ps and then to 100 K, and relaxed it. r²SCAN in VASP at 420 eV (PAW, Γ point, dipole correction) then relaxed it for up to 12 steps, towards 0.12 eV/Å. Atoms tagged 0 stayed where the potentials put them, and those tagged 2 moved as one body. A threshold shift is the vacuum step of a blank, which is the same stack with a layer of HfO₂, less this stack's. The learned potential is poor for open 4f shells, so it melted Y in place of Gd, and only the DFT relaxation tells the two apart. There Gd is trivalent, with its 4f electrons held in the core, so their levels are left out of the gap. Our DFT code has no PAW file of Eu, Gd or Yb with 4f in the core, so VASP calculated these cells. The undoped ones are our DFT code's. The blank's layer has as many cations as this one. What HSE06 adds to the blank is taken from a blank with eight. No cell was tested for whether bonds still join the silica to the hafnia.", "check_against_measurements": "At this dose the method failed its check. With La, Al and Y, mean shifts from the blank were 0.165 V off, where predicting no shift gives 0.166, though the three came out in the measured order. From the stack with no layer, which wasn't the check's zero, they were 0.05 V off. The measured values were interpolated or scaled from other doses, and the other elements and quantities are unchecked at this one. Measured with Gd alone, in other stacks: about −0.35 V from a cap of unknown dose, though +0.11 V without the gate's silicon overlayer (Caraveo-Frescas et al., Applied Physics Letters, 2012). Measured with Sc alone, in other stacks: −0.05 V for a whole film of its oxide, with fixed charge taken out (Adachi et al., ECS Transactions 11(4), 157, 2007).", "limits": "There is no silicon channel, gate metal or fixed charge, and the layer was put at the interface by hand. The potentials have no explicit long-range electrostatics. PET-MAD's energies favour large dipoles more than r²SCAN's do, so it probably exaggerates differences between layers. The slab's free faces can set its gap. The melt's height is fixed by an assumed volume for each oxide, which the added thickness mostly repeats.", "note": "This is one small glass. Its step scatters from glass to glass by 0.6 to 1.2 V, depending on the layer, so only the mean of many is a prediction. A state's shares are of its weight inside VASP's PAW spheres, and another division would give other shares.", "zero_of_the_shifts": "The blank only adds HfO₂ to HfO₂, which should shift nothing, yet its vacuum step lies 0.21 ± 0.05 V from that of the stack with no layer, for an unknown cause. So the zero of these shifts is unsure by about that much, and those from the blank were mostly more negative than the measured ones. This layer's mean shift is negative from the blank and positive from the stack with no layer, so the calculation doesn't show which way it moves a threshold.", "threshold_shift_of_all_cells_V": {"mean": -0.132, "standard_error": 0.083, "cells": 128, "mean_from_the_stack_with_no_layer": 0.081}, "r2SCAN": {"vacuum_step_hafnia_less_silica_eV": -0.578, "slab_gap_eV": 4.252, "highest_filled_state_shares": {"Si": 0.0, "O": 0.88, "Hf": 0.08, "Gd": 0.03, "Sc": 0.01}, "lowest_empty_state_shares": {"Si": 0.0, "O": 0.15, "Hf": 0.82, "Gd": 0.0, "Sc": 0.03}, "threshold_shift_V": -0.111, "largest_force_left_eV_per_angstrom": 0.2, "dopants": {"Gd": {"effective_coordination_number": 5.39, "oxygen_bond_angstrom": 2.281, "share_of_its_oxygens_on_Si": 0.5, "share_of_its_oxygens_on_Hf": 0.5}, "Sc": {"effective_coordination_number": 5.59, "oxygen_bond_angstrom": 2.154, "share_of_its_oxygens_on_Si": 0.17, "share_of_its_oxygens_on_Hf": 1.0}}, "Si_O_Si_bridges": 45, "oxygens_on_one_Si": 6, "O_O_bonds": 0}, "structure_from_the_learned_potentials": {"cell_angstrom": [10.5, 10.5, 28.0], "elements": "Si O O O O O O O O O Si O Si O O Si Si Si O O O O Si O O O O O Si O O Si O O O Si Si O O O O O O O O Si O Si O O Si Si Si O Si Si Si Si O O Si O O Si O O O Si O O Si O O O Hf Hf Hf O O Hf Hf O O O O Hf O O O Hf O O Hf O O O Hf O O Hf Hf Hf O Hf O O O O Hf O Hf O O O Hf Hf O O O O Hf O Hf O Hf O O O O Hf O O O O O O O Hf O O O O Hf Hf Gd O Sc O Gd Sc O O O O", "tags": "1011111110001011000010010010010011111100010010001011111110001100110001112112111111112222111212121212212112212222211121222121221212221121112112221111111111", "positions_angstrom": [[6.801, 4.32, 11.675], [1.604, 3.578, 8.733], [8.836, 1.551, 9.95], [0.594, 2.605, 10.816], [7.642, 5.612, 12.115], [8.093, 9.616, 9.846], [7.381, 0.425, 12.004], [6.115, 4.556, 10.222], [5.558, 9.517, 10.735], [5.848, 6.997, 9.096], [1.526, 3.075, 7.2], [8.261, 9.441, 5.469], [8.441, 1.586, 11.532], [1.726, 1.472, 7.135], [9.917, 6.89, 11.956], [2.368, 3.842, 15.223], [8.939, 3.014, 6.115], [4.393, 4.19, 7.142], [9.164, 0.213, 7.592], [5.529, 4.785, 6.084], [3.82, 1.007, 10.301], [5.599, 0.946, 6.298], [9.341, 0.075, 5.974], [8.34, 5.741, 17.716], [7.541, 5.536, 7.653], [2.897, 3.779, 6.536], [4.639, 1.718, 12.633], [0.413, 10.182, 5.712], [8.28, 0.438, 8.912], [1.92, 7.107, 12.493], [4.138, 5.215, 8.375], [7.196, 8.347, 6.101], [1.18, 5.223, 10.794], [7.571, 8.213, 11.933], [0.768, 10.414, 10.365], [0.669, 1.122, 11.448], [1.513, 9.173, 9.575], [5.627, 4.142, 12.821], [1.435, 9.415, 7.952], [3.192, 10.084, 6.064], [8.231, 4.339, 5.412], [9.801, 1.121, 12.328], [5.116, 2.912, 7.838], [6.744, 0.899, 8.627], [8.391, 6.742, 9.847], [7.1, 5.345, 6.094], [7.702, 2.66, 7.139], [7.386, 6.855, 8.597], [3.032, 9.057, 10.124], [7.171, 6.848, 5.413], [1.607, 3.751, 10.323], [4.996, 5.712, 9.698], [3.397, 1.804, 11.618], [7.759, 3.012, 11.828], [4.298, 10.015, 9.871], [8.386, 6.884, 11.465], [7.113, 9.545, 11.152], [1.708, 10.411, 6.696], [7.702, 8.119, 7.631], [9.097, 1.572, 5.323], [5.03, 2.876, 13.705], [3.565, 3.5, 14.062], [4.488, 10.1, 8.293], [6.295, 1.896, 7.436], [0.874, 7.752, 9.997], [2.065, 1.103, 12.349], [5.653, 8.899, 6.119], [4.717, 10.113, 6.684], [10.487, 3.394, 6.626], [3.001, 3.332, 11.135], [0.903, 6.759, 11.293], [4.143, 6.093, 10.964], [4.645, 6.011, 22.676], [1.03, 6.077, 19.025], [4.879, 5.971, 16.706], [6.084, 9.514, 21.15], [10.298, 2.324, 17.03], [3.442, 6.207, 18.018], [1.195, 7.847, 16.975], [7.625, 0.889, 18.61], [2.355, 7.843, 18.594], [1.152, 9.533, 19.079], [6.215, 2.48, 18.992], [6.234, 6.047, 19.074], [2.204, 6.013, 22.625], [0.834, 2.513, 21.144], [9.896, 9.513, 22.676], [4.969, 0.764, 20.858], [3.583, 2.385, 18.62], [7.406, 0.672, 15.215], [8.362, 9.648, 15.902], [10.218, 7.763, 20.862], [4.688, 9.525, 16.166], [4.97, 7.762, 20.863], [3.599, 9.417, 18.145], [10.22, 4.264, 20.86], [10.126, 9.454, 16.798], [2.204, 2.513, 22.618], [5.817, 7.782, 16.965], [8.75, 4.262, 22.253], [6.087, 2.513, 21.155], [7.326, 4.276, 18.558], [9.896, 6.012, 22.676], [7.312, 7.696, 18.439], [9.233, 8.04, 18.006], [4.97, 4.262, 20.862], [2.245, 0.761, 20.663], [1.88, 5.236, 14.596], [0.835, 6.014, 21.15], [2.204, 9.517, 22.623], [3.497, 4.26, 22.251], [7.455, 2.516, 22.632], [7.498, 4.258, 20.669], [4.392, 6.336, 14.888], [4.908, 2.443, 17.16], [10.228, 6.223, 17.248], [7.497, 0.768, 20.669], [5.851, 10.012, 14.711], [7.496, 7.763, 20.668], [4.645, 9.512, 22.674], [3.498, 0.761, 22.248], [0.502, 9.628, 14.897], [6.084, 6.012, 21.152], [5.889, 2.387, 14.935], [3.499, 7.761, 22.252], [7.454, 9.516, 22.623], [6.708, 9.552, 19.005], [2.247, 4.264, 20.664], [1.115, 0.579, 16.92], [8.749, 7.762, 22.252], [9.898, 2.511, 22.673], [10.218, 0.762, 20.858], [9.414, 0.463, 17.99], [10.017, 6.79, 15.433], [4.645, 2.51, 22.677], [1.044, 2.399, 18.921], [5.947, 4.253, 17.034], [2.421, 0.669, 18.504], [7.455, 6.014, 22.625], [6.386, 0.891, 16.982], [8.674, 2.841, 18.243], [2.247, 7.762, 20.668], [0.834, 9.513, 21.148], [8.75, 0.762, 22.253], [1.34, 7.56, 14.662], [3.727, 0.906, 16.417], [1.975, 0.421, 15.071], [1.426, 2.526, 15.296], [3.594, 5.631, 12.996], [2.134, 4.196, 18.491], [8.986, 1.91, 15.598], [3.339, 3.963, 16.568], [0.518, 4.295, 17.132], [3.1, 9.144, 15.108]]}, "structure_after_r2SCAN": {"cell_angstrom": [10.5, 10.5, 28.0], "elements": "Si O O O O O O O O O Si O Si O O Si Si Si O O O O Si O O O O O Si O O Si O O O Si Si O O O O O O O O Si O Si O O Si Si Si O Si Si Si Si O O Si O O Si O O O Si O O Si O O O Hf Hf Hf O O Hf Hf O O O O Hf O O O Hf O O Hf O O O Hf O O Hf Hf Hf O Hf O O O O Hf O Hf O O O Hf Hf O O O O Hf O Hf O Hf O O O O Hf O O O O O O O Hf O O O O Hf Hf Gd O Sc O Gd Sc O O O O", "tags": "1011111110001011000010010010010011111100010010001011111110001100110001112112111111112222111212121212212112212222211121222121221212221121112112221111111111", "positions_angstrom": [[6.709, 4.354, 11.708], [1.604, 3.578, 8.733], [8.778, 1.574, 9.963], [0.481, 2.726, 10.795], [7.602, 5.618, 12.131], [8.067, 9.63, 9.865], [7.322, 0.434, 12.022], [6.05, 4.581, 10.241], [5.5, 9.55, 10.732], [5.848, 6.997, 9.096], [1.526, 3.075, 7.2], [8.261, 9.441, 5.469], [8.357, 1.617, 11.546], [1.726, 1.472, 7.135], [9.855, 6.966, 11.976], [2.004, 3.994, 15.012], [8.939, 3.014, 6.115], [4.393, 4.19, 7.142], [9.164, 0.213, 7.592], [5.529, 4.785, 6.084], [3.791, 1.069, 10.251], [5.599, 0.946, 6.298], [9.341, 0.075, 5.974], [7.832, 5.951, 17.57], [7.541, 5.536, 7.653], [2.897, 3.779, 6.536], [4.534, 1.87, 12.576], [0.413, 10.182, 5.712], [8.28, 0.438, 8.912], [1.826, 7.322, 12.363], [4.138, 5.215, 8.375], [7.196, 8.347, 6.101], [1.099, 5.327, 10.726], [7.478, 8.22, 11.928], [0.681, 10.52, 10.293], [0.573, 1.227, 11.383], [1.444, 9.251, 9.571], [5.506, 4.273, 12.83], [1.435, 9.415, 7.952], [3.192, 10.084, 6.064], [8.231, 4.339, 5.412], [9.743, 1.19, 12.31], [5.116, 2.912, 7.838], [6.744, 0.899, 8.627], [8.368, 6.743, 9.865], [7.1, 5.345, 6.094], [7.702, 2.66, 7.139], [7.386, 6.855, 8.597], [2.952, 9.142, 10.145], [7.171, 6.848, 5.413], [1.53, 3.84, 10.302], [4.96, 5.742, 9.696], [3.317, 1.881, 11.541], [7.629, 3.019, 11.844], [4.247, 10.058, 9.868], [8.317, 6.902, 11.486], [7.053, 9.563, 11.151], [1.708, 10.411, 6.696], [7.702, 8.119, 7.631], [9.097, 1.572, 5.323], [4.772, 3.054, 13.656], [3.295, 3.676, 13.925], [4.488, 10.1, 8.293], [6.295, 1.896, 7.436], [0.738, 7.85, 9.937], [1.979, 1.183, 12.263], [5.653, 8.899, 6.119], [4.717, 10.113, 6.684], [10.487, 3.394, 6.626], [2.921, 3.401, 11.064], [0.808, 6.859, 11.22], [4.068, 6.182, 10.906], [4.122, 6.207, 22.455], [0.499, 6.271, 18.817], [4.484, 6.191, 16.719], [5.561, 9.71, 20.928], [9.78, 2.511, 16.822], [2.912, 6.425, 17.844], [0.653, 8.012, 16.761], [7.13, 1.078, 18.423], [1.804, 8.037, 18.384], [0.601, 9.724, 18.847], [5.73, 2.658, 18.8], [5.697, 6.247, 18.833], [1.68, 6.209, 22.404], [0.311, 2.709, 20.923], [9.373, 9.709, 22.455], [4.446, 0.96, 20.637], [3.093, 2.523, 18.453], [6.932, 0.767, 15.078], [7.89, 9.774, 15.784], [9.695, 7.959, 20.64], [4.208, 9.703, 16.018], [4.447, 7.958, 20.641], [3.051, 9.603, 17.963], [9.696, 4.46, 20.639], [9.671, 9.668, 16.662], [1.68, 2.71, 22.396], [5.35, 8.04, 16.86], [8.227, 4.458, 22.032], [5.564, 2.709, 20.933], [6.841, 4.459, 18.363], [9.373, 6.208, 22.454], [6.851, 7.916, 18.273], [8.756, 8.225, 17.813], [4.446, 4.458, 20.64], [1.722, 0.957, 20.441], [1.572, 5.409, 14.387], [0.312, 6.21, 20.929], [1.681, 9.713, 22.401], [2.974, 4.457, 22.029], [6.932, 2.712, 22.411], [6.974, 4.454, 20.448], [4.165, 6.538, 14.872], [4.439, 2.594, 17.014], [9.704, 6.398, 17.042], [6.974, 0.964, 20.448], [5.373, 10.166, 14.547], [6.973, 7.959, 20.447], [4.122, 9.708, 22.452], [2.974, 0.957, 22.026], [0.009, 9.796, 14.756], [5.561, 6.208, 20.93], [5.519, 2.542, 14.938], [2.976, 7.957, 22.03], [6.931, 9.712, 22.401], [6.225, 9.751, 18.835], [1.724, 4.46, 20.442], [0.627, 0.808, 16.725], [8.226, 7.958, 22.031], [9.375, 2.708, 22.452], [9.695, 0.958, 20.637], [8.921, 0.682, 17.806], [9.521, 6.818, 15.203], [4.122, 2.706, 22.455], [0.528, 2.592, 18.712], [5.447, 4.413, 16.903], [1.908, 0.869, 18.31], [6.932, 6.21, 22.403], [5.882, 0.984, 16.839], [8.153, 3.033, 17.989], [1.724, 7.958, 20.446], [0.311, 9.709, 20.927], [8.227, 0.958, 22.031], [0.818, 7.711, 14.44], [3.256, 1.081, 16.225], [1.522, 0.585, 14.896], [1.034, 2.705, 15.018], [3.439, 5.877, 12.98], [1.62, 4.394, 18.277], [8.525, 2.029, 15.382], [2.87, 4.103, 16.42], [0.003, 4.47, 16.929], [2.624, 9.295, 14.979]]}, "run_times": ["melt and quench of 2 cells with the learned potential PET-MAD, 64 runs (154 atoms): 2,725 to 5,747 s each on 4 vCPUs (AMD EPYC, Intel Xeon).", "r²SCAN relaxation in VASP, 128 runs (154 atoms): 889 to 4,118 s each on 16 vCPUs (AMD EPYC, Intel Xeon).", "HSE06 single point in VASP, 4 runs (154 atoms): 1,072 to 1,148 s each on 16 vCPUs (AMD EPYC, Intel Xeon)."]}